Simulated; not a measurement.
{"formula": "CaSe", "space_group": "Fm-3m", "property": "barrier to an atom's migration", "of": {"atom": "Se", "mechanism": "interstitial", "path": "the easiest"}, "method": {"name": "HSE06 in a supercell, on paths from nudged elastic bands in the learned potential PET-MAD", "program": "The DFT code, with UPET 0.3.1 and ASE 3.30 for the paths", "known_error": "In our tests on 21 barriers of charged defects in insulators, nearly all of them vacancies, HSE06 missed the measured one by 0.16 eV on average and was too low in 17, where r²SCAN missed by 0.13 eV; none of those defects was neutral."}, "notes": ["The barrier is the least energy, above the lowest form of one isolated interstitial, at which the hops that were found join into an endless path. The energy to make the interstitial, its binding to other defects, and zero-point motion are left out.", "The supercell has 54 atoms and repeats every 12.5 Å, with the crystal's lattice held. The supercell is neutral, but its interstitial may pass charge to the crystal's bands, and a real one may be charged. The lattice is r²SCAN+rVV10's, and HSE06's own could give another barrier. Nothing is added to HSE06 for the dispersion forces that the ground state's method has.", "The potential's own figures, the hops' lengths, the neighbours at the saddle and the size corrections come from structures that the learned potential PET-MAD relaxed and DFT didn't. The potential was trained on r²SCAN.", "Each energy has its own size correction, for the strain between the defect and its periodic copies, which the potential finds in a cell of 324 atoms.", "HSE06 samples the supercell's whole zone with one special k-point.", "For such a defect a potential can be much farther from DFT than for a simple ion in a salt.", "The search follows a limited number of forms and hops, and can miss a lower path.", "Fixed settings of the search for hops, unless a run says otherwise: BFGS relaxes the defect's forms to 0.015 eV/Å or for 150 steps, whichever comes first. Each hop is first relaxed halfway along, in up to 5 of the roomiest ways past the atoms in between. Only hops that may bear on a barrier, and a few more, get a band, by one of those ways. Another way gets one only if its middle lies below that band's top, so a lower way can be missed. A band starts with 5 to 9 images between its ends, and has springs of 1 eV/Å² and the improved tangent. FIRE moves it to 0.3 eV/Å or for 25 steps, and then, with its top image climbing and looser limits for the others, to 0.04 eV/Å or for 80 steps. A band that passes a resting place is split there. A top image that hasn't settled is then moved on its own, by BFGS. A hop is given up if its ends relax to other places, if over 0.12 eV/Å is left on its top image, or if an atom jumps over 2.2 Å between images. In a larger cell BFGS relaxes each form and saddle to 0.01 eV/Å or for 110 steps, with a saddle kept from moving along its unstable mode, or along its band if none is found. It counts as lost there if its fastest atom's distance to one of its 4 nearest neighbours changes by over 0.3 Å. Any band still running 120 minutes into the search is stopped, and so is any relaxation at 180 minutes.", "Fixed settings of the denser bands in PET-MAD: up to 12 hops that still have no saddle, and may decide the easiest path or the barrier that was asked for, get such bands from two starts, and keep the lower. Those have 7 to 35 images between their ends, whatever number the run has set, and springs of 5 eV/Å². FIRE moves them whole for up to 250 steps, and only then do their top images climb, by BFGS. They are given up 220 minutes into the search, and in this potential the search's other two limits on time are 180 minutes longer than usual.", "Fixed settings of DFT's correction of a hop: it takes up to 10 quasi-Newton steps, which start from the potential's force constants and move no atom over 0.2 Å. They end once the next is predicted to change the energy by under 0.02 eV, or 0.06 after the last that is allowed, and that change is added. A saddle whose first forces reach 0.15 eV/Å (rms) is also tested by a step off it, if any step is left. HSE06 takes its own such steps after the semilocal functional's, from that one's geometry and force constants wherever it has settled the cell.", "The remaining notes are on the crystal's structure and ground state.", "The gap in r²SCAN+rVV10 is typically 20 to 30% too narrow, by our tests."], "caution": "Some of these results are doubtful; see the notes after them.", "values": {"barrier_eV": 0.22, "path_crosses_the_crystal": "along ⟨110⟩, or along a like direction in a separate row", "hops_calculated_in_DFT": [{"between": "two like forms of the interstitial", "atoms_move_by_Å": [1.85, 1.18, 1.15], "saddle_above_the_lowest_form_eV": 0.22}], "neighbours_of_the_atom_that_moves_farthest": {"at_the_limiting_saddle": "2 Ca at 2.60 Å and 2 Se at 2.55 Å", "nearest_other_atom_there": "Ca at 3.47 Å", "nearest_Ca_there_had_they_not_moved": "2.09 Å"}, "size_correction_in_the_barrier_eV": 0.01, "by_the_learned_potential_alone": {"barrier_eV": 0.24, "energies_along_the_limiting_hop_without_size_correction_eV": [0.0, 0.05, 0.16, 0.24, 0.18, 0.06, 0.0], "limiting_hop_bows_by_Å": 0.0}}, "structure": {"cell": {"a": 5.908}, "sites": [["Ca", "4a", 0, 0, 0], ["Se", "4b", 0.5, 0.5, 0.5]], "relaxed_in": "r²SCAN+rVV10", "starting_structure": "a measured one from the Crystallography Open Database"}, "ground_state": {"method": "r²SCAN+rVV10", "program": "dft", "energy_above_hull_meV_per_atom": 0, "magnetic_order": "none"}, "notes_on_the_results": {"notes": ["As the potential relaxes it, without DFT, the interstitial is a pair of Se atoms 2.33 Å apart, in place of one on a site of Se.", "For the interstitial and the saddle, DFT's energy is that of a structure which the potential relaxed and DFT didn't, since DFT's forces on it were already small.", "For comparison, r²SCAN+rVV10 by the DFT code puts the limiting saddle 0.19 eV above the same form of the interstitial, with the same correction for the cell's size, where HSE06 has 0.22. r²SCAN+rVV10's forces were already small for the interstitial and the saddle, which it left as the potential had relaxed them.", "The interstitial and the saddle were both started with a spin, and ended with none.", "On the interstitial and the saddle as the potential had relaxed them, HSE06 found forces of 0.05 and 0.07 eV/Å (rms), for which the change from relaxing, under 0.02 eV, was only estimated.", "Of 5 candidate hops, the potential has a finished band for 4. The search dropped 1 of the 5 beforehand, for lying over about 5 eV halfway or for sliding to another resting place. With no correction for the cell's size, it has the limiting hop's top at 0.24 eV. The lowest hop that this calculation left to the potential is one in which the interstitial only turns in place, 2 atoms moving by 1.18 and 1.15 Å, with its top at 0.36 eV.", "HSE06's barrier was sought only for the easiest path. In the semilocal functional, the easiest path takes 0.19 eV, and joining hops into one network in all three directions takes 0.38 eV, by a calculation that rests partly on structures which only the potential relaxed.", "In the supercell the potential has 0.24 eV for the saddle that limits its own easiest path, and on the same structures, with no atom moved, a second potential, PET-OMat, has 0.14 eV."]}, "run_times": {"this_property": ["HSE06 single point, 3 runs: from 5 s (2 atoms, 5×5×5 k-mesh) to 2.1 min (55 atoms, 1 k-point, spin-polarised) on 16 vCPUs (AMD EPYC), summing to 3.9 min.", "r²SCAN+rVV10 single point (2 atoms, 5×5×5 k-mesh): 4 s on 4 vCPUs (AMD EPYC).", "r²SCAN+rVV10 single point, 2 runs (55 atoms, 1 k-point, spin-polarised): 18 to 19 s each on 16 vCPUs (AMD EPYC).", "The learned potential PET-MAD, relaxations and nudged elastic bands for an interstitial's hops, then single points of the smaller cell in PET-OMat (55 atoms, at least 4 paths, minima and saddles relaxed again with 325 atoms): 3.1 min on 16 vCPUs (AMD EPYC).", "The learned potential PET-MAD, finite-difference Hessian to precondition DFT's steps, 2 runs (55 atoms): 38 to 40 s each on 4 vCPUs (AMD EPYC).", "Together these used 2.1 vCPU-hours."]}}